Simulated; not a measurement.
{"formula": "Sr2LaSi6", "space_group": "P6/mmm", "property": "optical response and colour of a metal", "method": {"name": "r²SCAN", "program": "dft", "known_error": "In our tests on 21 metals, its reflectance near 633 nm missed the measured one by 4 percentage points in the median, but by 19 to 28 in copper, TiN and AuAl₂, and in an earlier test by 38 in VN."}, "notes": ["The spectrum is that of independent particles, without local fields or spin–orbit coupling. The free electrons' damping isn't calculated, but taken as 0.1 eV. The transitions between bands are smeared by 0.1 eV, and their lifetimes, which would smooth peaks and dips, are left out.", "A reflectance is a flat surface's at normal incidence, and the colour is that of its mirror reflection in daylight. They and ε are means over polarisations. The film is free-standing and has that mean ε, and the sunlight is AM1.5G. The sphere is far smaller than the wavelength, and a value for a range is a mean over photon energy. The dip is the lowest clear local minimum from 390 to 750 nm, and its place is only rough.", "r²SCAN misplaces the f levels of La, so the transitions from or to them are unreliable.", "The lowest plasmon is taken as the first energy at which ε₁ rises through zero with an ε₂ under 2, or under 5 if that zero is sharp. The strongest peak of energy loss can lie far higher. Over 8 eV ε₁ often grazes zero, so the plasmon can be many eV wide, and another zero could have counted. Its energy hasn't been tested against measurement."], "structure": {"cell": {"a": 7.139, "c": 4.569}, "sites": [["Sr", "2c", "1/3", "2/3", 0], ["La", "1a", 0, 0, 0], ["Si", "6k", 0.3315, 0, 0.5]], "relaxed_in": "r²SCAN", "starting_structure": "a calculated one from the Alexandria database"}, "values": {"unscreened_plasma_energy_of_free_electrons_eV": 4.95, "least_unscreened_plasma_energy_over_polarisations_eV": 3.09, "polarisation_of_plasmon_and_onset": "across c", "lowest_plasmon_eV": 13.79, "interband_onset_eV": null, "reflectance_percent": {"450 nm": 37, "550 nm": 57, "633 nm": 66, "650 nm": 68}, "permittivity_at_633_nm": {"ε1": -11, "ε2": 6.5}, "dip_in_reflectance": {"wavelength_nm": 460, "reflectance_percent": 36}, "interband_ε2": {"0.5 eV": 87, "0.75 eV": 58, "1 eV": 42, "1.25 eV": 28, "1.5 eV": 16, "2 eV": 5.9, "3 eV": 10, "5 eV": 8.7}, "plasmonic_quality_−ε1/ε2_at_633_nm": 1.6, "colour_CIELAB": {"L*": 80, "a*": 4, "b*": 20, "C*": 20}, "sunlight_absorbed_by_an_opaque_piece_percent": 35, "daylight_through_a_10_nm_film_percent": 55, "width_of_hyperbolic_range_eV": 0.0, "absorption_of_a_small_sphere_in_water_um2_per_um3": {"400 to 700 nm": 24, "700 to 1350 nm": 5.1}, "mean_interband_ε2_from_800_to_2500_nm": 43}, "ground_state": {"method": "r²SCAN", "program": "dft", "energy_above_hull_meV_per_atom": 62, "magnetic_order": "none"}, "notes_on_the_results": {"notes": ["The free electrons' plasma energy is 4.95 eV (5.7 across c and 3.1 along c). The plasmon is given for light polarised across c, where the crystal conducts best. That polarisation's ε₁ first rises through zero at 2.78 eV, but with an ε₂ of 8.4 that is too damped to count as a plasmon. The lowest zero that is sharp, or has little loss, is the plasmon at 13.79 eV.", "Up to 8 eV, the mean ε₂ of the transitions between bands has a local peak of 10 at 3.1 eV. For light polarised across c, the ε₂ of the transitions between bands is already over 1 at 0.3 eV, the lowest energy that is looked at, so no onset is given. A clear window, in which it stays under 1 just above the plasmon, is looked for only where the plasmon lies under 5 eV.", "At 633 nm, by axis, ε is −16 + 7.0i across c and 0.13 + 5.5i along c. Depending on the polarisation, it reflects 83% across c and 32% along c, a contrast of 51 points.", "Between 0.5 and 5 eV, a small sphere of it in water absorbs with its most prominent peak at 2.43 eV, where its cross-section for each volume is 38 μm² per μm³ and ε is −4.1 + 5.1i for the polarisation that absorbs most. By 5 eV that cross-section has risen further, to 61. The sphere's plasmon needs ε₁ near −3.5 and a small ε₂.", "From 2.92 eV to 4.89 eV, ε₁ is negative for one polarisation and positive for another, and that is the widest of several such stretches. But to count as hyperbolic it has to be larger in size than ε₂ in both, and no such range is 0.05 eV wide. Within that stretch it comes nearest at 4.49 eV, where ε is −3.4 + 9.1i across c and 4.1 + 11i along c."]}, "run_times": {"this_property": ["r²SCAN single point with independent-particle optics (9 atoms, 360 k-points, 110 bands, k·p interpolation between the k-points): 69 s on 4 vCPUs (AMD EPYC)."]}}